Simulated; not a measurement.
{"formula": "CsLiO", "space_group": "Cmce", "property": "spin–orbit splittings at the band edges", "method": {"name": "r²SCAN with spin–orbit coupling", "program": "dft", "known_error": "In our tests on 11 semiconductors with no atom heavier than tellurium, r²SCAN's split-off energies were typically 5% under the measured ones (in Carrier and Wei, arXiv:cond-mat/0403409), while its gaps are usually too narrow, and its spin splittings have had only one test against measurement (Sakano et al., arXiv:1205.3005)."}, "notes": ["The bands, and so the gap, were made self-consistent with spin–orbit coupling, with no atom moved.", "The crystal has an inversion, which with time reversal keeps every level twofold, so no band's spins are split.", "The remaining notes are on the crystal's structure and ground state.", "The gap in r²SCAN+rVV10 is typically 20 to 30% too narrow, by our tests."], "caution": "The crystal's structure or ground state is in some doubt; see the notes after the results.", "values": {"r²SCAN_gap_without_the_coupling_eV": 2.95, "r²SCAN_gap_with_the_coupling_eV": 2.93, "valence_top_at": "Γ", "conduction_bottom_at": "Γ", "valence_spin_splitting_meV": 0, "valence_spin_splitting_coefficient_α_eV_Å": 0, "conduction_spin_splitting_meV": 0, "conduction_spin_splitting_coefficient_α_eV_Å": 0}, "structure": {"cell": {"a": 11.084, "b": 6.464, "c": 6.476}, "sites": [["Cs", "8d", 0.16, 0, 0], ["Li", "8f", 0, 0.1211, 0.3785], ["O", "8f", 0, 0.1709, 0.6699]], "relaxed_in": "r²SCAN+rVV10", "starting_structure": "a calculated one from the Alexandria database"}, "ground_state": {"method": "r²SCAN+rVV10", "program": "dft", "energy_above_hull_meV_per_atom": 25, "magnetic_order": "none"}, "notes_on_the_results": {"notes": ["Without the coupling, neither edge is a threefold level that lies clear of the other bands, so no split-off energy is given.", "The remaining notes are on the crystal's structure and ground state.", "Learned potentials relaxed some other structures of this formula and put them higher, and DFT didn't calculate them, so one may still be lower."]}, "run_times": {"this_property": ["r²SCAN single point, 2 runs (12 atoms): 8 s (36 k-points) and 15 s (180 k-points) on 4 vCPUs (Intel Xeon).", "r²SCAN single point with band energies, 2 runs (12 atoms, 36 k-points): 8 s (bands at 4 k-points) and 16 s (bands at 70 k-points) on 4 vCPUs (Intel Xeon).", "r²SCAN+SOC single point with band energies (12 atoms, 36 k-points, with a search for the band edges over many further k-points): 13 s on 16 vCPUs (Intel Xeon).", "Together these used 6.6 vCPU-minutes."]}}